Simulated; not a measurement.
{"formula": "Sc4HfIn5", "space_group": "P4/mmm", "property": "plasma frequency and Fermi velocity", "method": {"name": "r²SCAN", "program": "The DFT code and BoltzTraP2 26.3.1", "known_error": "In our tests on 28 metals, its plasma frequencies missed the measured ones by 13% in the median and were mostly too high, most of all in the magnets Fe and FeSn, at 1.7 and 2.6 times the measured."}, "notes": ["BoltzTraP2 interpolated the bands from 1617 irreducible k-points. The sums over the Fermi surface are at 300 K, without spin–orbit coupling. The plasma frequency is Drude's, unscreened. All electrons are taken to have one mean free path λ, which isn't calculated. Correlations that make electrons heavier are left out.", "These are the figures of the magnetic order that is given, and can change much with that order.", "The remaining notes are on the crystal's structure and ground state.", "r²SCAN can give a metal moments that are too large, or that the real one lacks, and can choose the wrong order."], "caution": "The crystal's structure or ground state is in some doubt; see the notes after the results.", "structure": {"cell": {"a": 3.167, "c": 21.963}, "sites": [["Sc", "2g", 0, 0, 0.1988], ["Sc", "2g", 0, 0, 0.3997], ["Hf", "1a", 0, 0, 0], ["In", "1d", 0.5, 0.5, 0.5], ["In", "2h", 0.5, 0.5, 0.0991], ["In", "2h", 0.5, 0.5, 0.2996]], "relaxed_in": "r²SCAN", "starting_structure": "a calculated one from the Alexandria database"}, "values": {"plasma_frequency_eV": 3.56, "rms_fermi_velocity_1e5_m_per_s": 4.51, "resistivity_times_mean_free_path_1e-16_ohm_m2": 19.1, "lowest_plasma_frequency_eV": 2.22, "highest_plasma_frequency_eV": 4.07, "resistivity_times_mean_free_path_along_best_axis_1e-16_ohm_m2": 14.9, "resistivity_times_mean_free_path_along_worst_axis_1e-16_ohm_m2": 45.1}, "ground_state": {"method": "r²SCAN", "program": "dft", "energy_above_hull_meV_per_atom": 1, "magnetic_order": "antiferromagnetic", "kind_of_order_is_decided_in_this_method": false}, "notes_on_the_results": {"notes": ["The plasma frequency is 4.07 eV in the ab plane and 2.22 along c, with a root mean square of 3.56. On their own k-mesh, these sums have 0.53 states per eV and atom at the Fermi level.", "The resistivity times λ is 14.9 × 10⁻¹⁶ Ω m² in the ab plane and 45.1 along c, with a harmonic mean of 19.1.", "The remaining notes are on the crystal's structure and ground state.", "The magnetic order is undecided, since the lowest states are too close to rank with confidence."]}, "run_times": {"this_property": ["r²SCAN single point with band energies, 10 runs (10 atoms, 484 k-points, spin-polarised): from 25 s (bands at 63 k-points) to 89 s (bands at 809 k-points) on 16 vCPUs (AMD EPYC), summing to 9.8 min.", "BoltzTraP2, band interpolation and Boltzmann transport, 5 runs (10 atoms, 16 bands): from 10 s (63 irreducible k-points) to 42 s (1,617 irreducible k-points) on 4 vCPUs (AMD EPYC), summing to 93 s.", "Together these used 2.7 vCPU-hours."]}}